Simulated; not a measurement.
{"material": "amorphous Ta₀.₆Dy₀.₄O₂.₁ on GaN", "family": "amorphous insulators on GaN and silicon carbide", "design": {"channel": "GaN", "host": "Ta", "guest": "Dy", "share": 0.4, "nitrogen": 0}, "what": "one periodic stack of amorphous Ta₀.₆Dy₀.₄O₂.₁ and GaN(0001), with two interfaces", "formula": "Dy13Ga120Ta19H18N120O76", "method": "Quenched from the melt with the learned potential PET-MAD, and partly relaxed in r²SCAN (our DFT code) with the channel's inner planes held. The barriers use this stack's line-up, HSE06 edges for the channel, and dielectric-dependent PBE0 edges for the vibrating glass. The channel is two mirrored halves, whose backs are capped with hydrogen and face each other across a gap.", "check_against_measurements": {"summary": "Barriers for holes were compared with 18 photoemission values from three groups, mostly of simple oxides on GaN. A change of insulator within one group's values was 0.63 eV off, against 1.03 eV for predicting no change, but among the metal oxides alone it was hardly better than predicting no change. Barriers for electrons failed the same check (1.6 eV off, no better than no change), and oxynitrides, the interface's own dipole and the other properties are unchecked.", "properties": {"barrier for holes": {"bar": "missed, with an error in a change of 0.63 eV, where 0.5 was allowed and predicting no change gives 1.03", "least_change_taken_as_resolved": "0.65 eV"}}, "failed": {"barrier for electrons": "an error in a change of 1.63 eV, against a bar of 0.50 and 1.60 for predicting no change"}}, "known_limit": "Against 12 measured cases on GaN and SiC, ten of this method's conduction edges were within about 0.8 eV, as often high as low. MgO's was about 3 eV too low, and that of an oxide of Al and Ti 1.5 eV too high. So a change in the barrier for electrons between insulators was no better than predicting none. Where our DFT code holds a lanthanide's 4f shell in the core, it uses pslibrary's PAW files with an added f projector. That projector was set by agreement with VASP, so a repeat in VASP isn't wholly independent.", "caveats": ["The learned potential treated Dy as Y. DFT has Dy with its 4f shell in the core, so the edges leave out any 4f levels.", "By our own rule, a cell is partly crystallised if its cations' strongest Bragg peak is over half a perfect crystal's. Glassy ones have 0.15 to 0.4 of it, and some lie between.", "The hybrid's gaps of these glasses can miss those of real films by about 2 eV either way. Silica's is 9.9 eV against a measured 8.9 (Afanas'ev and Stesmans, 2000), and MgO's barriers on GaN are 2.3 eV for holes and 0.1 for electrons, against a measured 1.2 and 2.8 (Supardan and colleagues, 2019)."], "against_photoemission": "This very pair wasn't compared. In the check's Ta₂O₅ on GaN, the insulator's conduction edge over the channel's valence edge is 0.78 eV above one group's measured value, and the barrier for holes is 0.44 eV above one group's measured value. This design may miss by another amount.", "quench_ps": 13.8, "partly_crystallised": false, "strongest_bragg_peak_of_the_cations": 0.283, "barriers_ev": {"electrons": 1.669, "holes": 1.133}, "r2scan_gap_at_one_k_point_ev": 2.166, "largest_force_left_ev_angstrom": 0.088, "structure_from_learned_potential": {"lattice_angstrom": [[9.567, 5.524, 0.0], [-9.567, 5.524, 0.0], [0.0, 0.0, 45.274]], "sites_fractional": [["Ga", 0.9996, 0.4985, 0.6229], ["Ga", 0.1635, 0.8311, 0.62], ["Ga", 0.9944, 0.9944, 0.6182], ["Ga", 0.159, 0.3262, 0.62], ["Ga", 0.3307, 0.6602, 0.6192], ["Ga", 0.3325, 0.1634, 0.6118], ["Ga", 0.4986, 0.4973, 0.618], ["Ga", 0.6664, 0.8309, 0.6172], ["Ga", 0.4984, 0.9945, 0.6192], ["Ga", 0.6669, 0.3278, 0.6218], ["Ga", 0.8318, 0.6635, 0.6216], ["Ga", 0.8332, 0.1664, 0.6176], ["N", 0.1666, 0.6661, 0.6062], ["N", 0.3319, 0.9964, 0.6048], ["N", 0.164, 0.162, 0.6053], ["N", 0.3277, 0.4917, 0.6055], ["N", 0.4968, 0.8274, 0.6048], ["N", 0.5008, 0.3306, 0.6056], ["N", 0.6669, 0.6632, 0.6048], ["N", 0.8314, 0.9981, 0.6042], ["N", 0.6637, 0.1624, 0.6052], ["N", 0.8321, 0.4964, 0.6069], ["N", 0.9973, 0.8298, 0.6054], ["N", 0.9988, 0.3336, 0.6049], ["Ga", 0.166, 0.6658, 0.563], ["Ga", 0.333, 0.9974, 0.5614], ["Ga", 0.1648, 0.1665, 0.5614], ["Ga", 0.3323, 0.4991, 0.5624], ["Ga", 0.4993, 0.8323, 0.562], ["Ga", 0.5026, 0.3348, 0.5617], ["Ga", 0.668, 0.6666, 0.5621], ["Ga", 0.8328, 0.9999, 0.5616], ["Ga", 0.6664, 0.1666, 0.5624], ["Ga", 0.834, 0.4998, 0.5636], ["Ga", 0.9992, 0.832, 0.5625], ["Ga", 0.9999, 0.3345, 0.5624], ["N", 0.0, 0.5, 0.5482], ["N", 0.1667, 0.8333, 0.5482], ["N", 0.0, 0.0, 0.5482], ["N", 0.1667, 0.3333, 0.5482], ["N", 0.3333, 0.6667, 0.5482], ["N", 0.3333, 0.1667, 0.5482], ["N", 0.5, 0.5, 0.5482], ["N", 0.6667, 0.8333, 0.5482], ["N", 0.5, 0.0, 0.5482], ["N", 0.6667, 0.3333, 0.5482], ["N", 0.8333, 0.6667, 0.5482], ["N", 0.8333, 0.1667, 0.5482], ["Ga", 0.0, 0.5, 0.505], ["Ga", 0.1667, 0.8333, 0.505], ["Ga", 0.0, 0.0, 0.505], ["Ga", 0.1667, 0.3333, 0.505], ["Ga", 0.3333, 0.6667, 0.505], ["Ga", 0.3333, 0.1667, 0.505], ["Ga", 0.5, 0.5, 0.505], ["Ga", 0.6667, 0.8333, 0.505], ["Ga", 0.5, 0.0, 0.505], ["Ga", 0.6667, 0.3333, 0.505], ["Ga", 0.8333, 0.6667, 0.505], ["Ga", 0.8333, 0.1667, 0.505], ["N", 0.1667, 0.6667, 0.4909], ["N", 0.3333, 1.0, 0.4909], ["N", 0.1667, 0.1667, 0.4909], ["N", 0.3333, 0.5, 0.4909], ["N", 0.5, 0.8333, 0.4909], ["N", 0.5, 0.3333, 0.4909], ["N", 0.6667, 0.6667, 0.4909], ["N", 0.8333, 1.0, 0.4909], ["N", 0.6667, 0.1667, 0.4909], ["N", 0.8333, 0.5, 0.4909], ["N", 0.0, 0.8333, 0.4909], ["N", 1.0, 0.3333, 0.4909], ["Ga", 0.1667, 0.6667, 0.4476], ["Ga", 0.3333, 1.0, 0.4476], ["Ga", 0.1667, 0.1667, 0.4476], ["Ga", 0.3333, 0.5, 0.4476], ["Ga", 0.5, 0.8333, 0.4476], ["Ga", 0.5, 0.3333, 0.4476], ["Ga", 0.6667, 0.6667, 0.4476], ["Ga", 0.8333, 1.0, 0.4476], ["Ga", 0.6667, 0.1667, 0.4476], ["Ga", 0.8333, 0.5, 0.4476], ["Ga", 0.0, 0.8333, 0.4476], ["Ga", 1.0, 0.3333, 0.4476], ["N", 0.0, 0.5, 0.4335], ["N", 0.1667, 0.8333, 0.4335], ["N", 0.0, 0.0, 0.4335], ["N", 0.1667, 0.3333, 0.4335], ["N", 0.3333, 0.6667, 0.4335], ["N", 0.3333, 0.1667, 0.4335], ["N", 0.5, 0.5, 0.4335], ["N", 0.6667, 0.8333, 0.4335], ["N", 0.5, 0.0, 0.4335], ["N", 0.6667, 0.3333, 0.4335], ["N", 0.8333, 0.6667, 0.4335], ["N", 0.8333, 0.1667, 0.4335], ["Ga", 0.0, 0.5, 0.3903], ["Ga", 0.1667, 0.8333, 0.3903], ["Ga", 0.0, 0.0, 0.3903], ["Ga", 0.1667, 0.3333, 0.3903], ["Ga", 0.3333, 0.6667, 0.3903], ["Ga", 0.3333, 0.1667, 0.3903], ["Ga", 0.5, 0.5, 0.3903], ["Ga", 0.6667, 0.8333, 0.3903], ["Ga", 0.5, 0.0, 0.3903], ["Ga", 0.6667, 0.3333, 0.3903], ["Ga", 0.8333, 0.6667, 0.3903], ["Ga", 0.8333, 0.1667, 0.3903], ["N", 0.1667, 0.6667, 0.3761], ["N", 0.3333, 1.0, 0.3761], ["N", 0.1667, 0.1667, 0.3761], ["N", 0.3333, 0.5, 0.3761], ["N", 0.5, 0.8333, 0.3761], ["N", 0.5, 0.3333, 0.3761], ["N", 0.6667, 0.6667, 0.3761], ["N", 0.8333, 1.0, 0.3761], ["N", 0.6667, 0.1667, 0.3761], ["N", 0.8333, 0.5, 0.3761], ["N", 0.0, 0.8333, 0.3761], ["N", 1.0, 0.3333, 0.3761], ["H", 0.3333, 1.0, 0.3536], ["H", 0.1667, 0.1667, 0.3536], ["H", 0.3333, 0.5, 0.3536], ["H", 0.5, 0.8333, 0.3536], ["H", 0.6667, 0.6667, 0.3536], ["H", 0.6667, 0.1667, 0.3536], ["H", 0.8333, 0.5, 0.3536], ["H", 0.0, 0.8333, 0.3536], ["H", 1.0, 0.3333, 0.3536], ["Ga", 0.0046, 0.5091, 0.9998], ["Ga", 0.1689, 0.8373, 0.0005], ["Ga", 0.0121, 0.0127, 0.9968], ["Ga", 0.1706, 0.343, 0.0003], ["Ga", 0.3374, 0.6693, 0.0021], ["Ga", 0.3443, 0.1668, 0.0018], ["Ga", 0.4967, 0.495, 0.0004], ["Ga", 0.6699, 0.828, 0.9963], ["Ga", 0.5073, 0.0026, 0.0006], ["Ga", 0.673, 0.338, 0.0005], ["Ga", 0.8363, 0.6711, 0.0041], ["Ga", 0.8385, 0.1767, 0.9977], ["N", 0.17, 0.6718, 0.0147], ["N", 0.3378, 0.9982, 0.0147], ["N", 0.1777, 0.1758, 0.0131], ["N", 0.3363, 0.5025, 0.0156], ["N", 0.5084, 0.8363, 0.0131], ["N", 0.5064, 0.334, 0.0153], ["N", 0.6642, 0.6642, 0.0147], ["N", 0.8371, 0.0048, 0.0105], ["N", 0.6728, 0.171, 0.0144], ["N", 0.8373, 0.5022, 0.0153], ["N", 0.0044, 0.8438, 0.0144], ["N", 0.0035, 0.3403, 0.0138], ["Ga", 0.1666, 0.667, 0.0575], ["Ga", 0.3339, 0.9994, 0.0576], ["Ga", 0.1677, 0.1677, 0.0567], ["Ga", 0.3337, 0.4997, 0.0579], ["Ga", 0.5022, 0.834, 0.0568], ["Ga", 0.5013, 0.3338, 0.0578], ["Ga", 0.6654, 0.6666, 0.0574], ["Ga", 0.8337, 0.0005, 0.0553], ["Ga", 0.6682, 0.1676, 0.0572], ["Ga", 0.8337, 0.4994, 0.0579], ["Ga", 0.0013, 0.836, 0.0573], ["Ga", 0.0001, 0.334, 0.057], ["N", 0.0, 0.5, 0.0715], ["N", 0.1667, 0.8333, 0.0715], ["N", 0.0, 0.0, 0.0715], ["N", 0.1667, 0.3333, 0.0715], ["N", 0.3333, 0.6667, 0.0715], ["N", 0.3333, 0.1667, 0.0715], ["N", 0.5, 0.5, 0.0715], ["N", 0.6667, 0.8333, 0.0715], ["N", 0.5, 0.0, 0.0715], ["N", 0.6667, 0.3333, 0.0715], ["N", 0.8333, 0.6667, 0.0715], ["N", 0.8333, 0.1667, 0.0715], ["Ga", 0.0, 0.5, 0.1147], ["Ga", 0.1667, 0.8333, 0.1147], ["Ga", 0.0, 0.0, 0.1147], ["Ga", 0.1667, 0.3333, 0.1147], ["Ga", 0.3333, 0.6667, 0.1147], ["Ga", 0.3333, 0.1667, 0.1147], ["Ga", 0.5, 0.5, 0.1147], ["Ga", 0.6667, 0.8333, 0.1147], ["Ga", 0.5, 0.0, 0.1147], ["Ga", 0.6667, 0.3333, 0.1147], ["Ga", 0.8333, 0.6667, 0.1147], ["Ga", 0.8333, 0.1667, 0.1147], ["N", 0.1667, 0.6667, 0.1289], ["N", 0.3333, 1.0, 0.1289], ["N", 0.1667, 0.1667, 0.1289], ["N", 0.3333, 0.5, 0.1289], ["N", 0.5, 0.8333, 0.1289], ["N", 0.5, 0.3333, 0.1289], ["N", 0.6667, 0.6667, 0.1289], ["N", 0.8333, 1.0, 0.1289], ["N", 0.6667, 0.1667, 0.1289], ["N", 0.8333, 0.5, 0.1289], ["N", 0.0, 0.8333, 0.1289], ["N", 1.0, 0.3333, 0.1289], ["Ga", 0.1667, 0.6667, 0.1721], ["Ga", 0.3333, 1.0, 0.1721], ["Ga", 0.1667, 0.1667, 0.1721], ["Ga", 0.3333, 0.5, 0.1721], ["Ga", 0.5, 0.8333, 0.1721], ["Ga", 0.5, 0.3333, 0.1721], ["Ga", 0.6667, 0.6667, 0.1721], ["Ga", 0.8333, 1.0, 0.1721], ["Ga", 0.6667, 0.1667, 0.1721], ["Ga", 0.8333, 0.5, 0.1721], ["Ga", 0.0, 0.8333, 0.1721], ["Ga", 1.0, 0.3333, 0.1721], ["N", 0.0, 0.5, 0.1862], ["N", 0.1667, 0.8333, 0.1862], ["N", 0.0, 0.0, 0.1862], ["N", 0.1667, 0.3333, 0.1862], ["N", 0.3333, 0.6667, 0.1862], ["N", 0.3333, 0.1667, 0.1862], ["N", 0.5, 0.5, 0.1862], ["N", 0.6667, 0.8333, 0.1862], ["N", 0.5, 0.0, 0.1862], ["N", 0.6667, 0.3333, 0.1862], ["N", 0.8333, 0.6667, 0.1862], ["N", 0.8333, 0.1667, 0.1862], ["Ga", 0.0, 0.5, 0.2295], ["Ga", 0.1667, 0.8333, 0.2295], ["Ga", 0.0, 0.0, 0.2295], ["Ga", 0.1667, 0.3333, 0.2295], ["Ga", 0.3333, 0.6667, 0.2295], ["Ga", 0.3333, 0.1667, 0.2295], ["Ga", 0.5, 0.5, 0.2295], ["Ga", 0.6667, 0.8333, 0.2295], ["Ga", 0.5, 0.0, 0.2295], ["Ga", 0.6667, 0.3333, 0.2295], ["Ga", 0.8333, 0.6667, 0.2295], ["Ga", 0.8333, 0.1667, 0.2295], ["N", 0.1667, 0.6667, 0.2436], ["N", 0.3333, 1.0, 0.2436], ["N", 0.1667, 0.1667, 0.2436], ["N", 0.3333, 0.5, 0.2436], ["N", 0.5, 0.8333, 0.2436], ["N", 0.5, 0.3333, 0.2436], ["N", 0.6667, 0.6667, 0.2436], ["N", 0.8333, 1.0, 0.2436], ["N", 0.6667, 0.1667, 0.2436], ["N", 0.8333, 0.5, 0.2436], ["N", 0.0, 0.8333, 0.2436], ["N", 1.0, 0.3333, 0.2436], ["H", 0.3333, 1.0, 0.2661], ["H", 0.1667, 0.1667, 0.2661], ["H", 0.3333, 0.5, 0.2661], ["H", 0.5, 0.8333, 0.2661], ["H", 0.6667, 0.6667, 0.2661], ["H", 0.6667, 0.1667, 0.2661], ["H", 0.8333, 0.5, 0.2661], ["H", 0.0, 0.8333, 0.2661], ["H", 1.0, 0.3333, 0.2661], ["O", 0.8968, 0.7893, 0.915], ["O", 0.1999, 0.1863, 0.892], ["Ta", 0.0582, 0.0649, 0.8625], ["O", 0.0804, 0.7376, 0.7835], ["O", 0.2836, 0.6996, 0.9104], ["O", 0.5729, 0.6773, 0.8309], ["Ta", 0.3646, 0.0368, 0.7515], ["O", 0.519, 0.7892, 0.8783], ["Ta", 0.8633, 0.3667, 0.931], ["O", 0.802, 0.0474, 0.7083], ["O", 0.8405, 0.6713, 0.6618], ["O", 0.7507, 0.3231, 0.8062], ["O", 0.8151, 0.6272, 0.8248], ["Ta", 0.2103, 0.2375, 0.7345], ["O", 0.3262, 0.6497, 0.9624], ["O", 0.472, 0.9815, 0.7206], ["O", 0.656, 0.8157, 0.6582], ["O", 0.2622, 0.0392, 0.783], ["O", 0.5613, 0.3016, 0.8526], ["O", 0.3767, 0.4054, 0.8494], ["O", 0.1744, 0.3695, 0.9591], ["O", 0.0195, 0.8867, 0.8489], ["O", 0.3505, 0.4943, 0.9085], ["Ta", 0.4704, 0.8055, 0.7501], ["Dy", 0.976, 0.5261, 0.8089], ["O", 0.1246, 0.2887, 0.6599], ["O", 0.1819, 0.8673, 0.7252], ["O", 0.2788, 0.1056, 0.8472], ["O", 0.9044, 0.0223, 0.8839], ["O", 0.6033, 0.4094, 0.7347], ["Ta", 0.2289, 0.5311, 0.9317], ["O", 0.8388, 0.6572, 0.9641], ["O", 0.3176, 0.1501, 0.7257], ["Dy", 0.2116, 0.3493, 0.8057], ["O", 0.6194, 0.6306, 0.7108], ["O", 0.4732, 0.4558, 0.9607], ["O", 0.3537, 0.8829, 0.8547], ["O", 0.8366, 0.1573, 0.6582], ["O", 0.0656, 0.2782, 0.7146], ["Dy", 0.7315, 0.489, 0.6932], ["O", 0.4857, 0.9791, 0.6591], ["O", 0.4598, 0.2868, 0.9096], ["O", 0.0448, 0.048, 0.7151], ["O", 0.5297, 0.0391, 0.9606], ["Ta", 0.3849, 0.2618, 0.8701], ["O", 0.6582, 0.3104, 0.6618], ["Ta", 0.5658, 0.9774, 0.8861], ["Ta", 0.5044, 0.4985, 0.7449], ["Ta", 0.5275, 0.1715, 0.9364], ["O", 0.098, 0.1907, 0.7682], ["O", 0.6831, 0.9981, 0.9146], ["O", 0.3616, 0.8663, 0.771], ["O", 0.1704, 0.8551, 0.6601], ["O", 0.7617, 0.3128, 0.716], ["O", 0.9779, 0.9951, 0.6591], ["Dy", 0.3192, 0.8319, 0.6887], ["O", 0.8355, 0.5259, 0.9158], ["O", 0.0377, 0.42, 0.9124], ["O", 0.356, 0.3498, 0.767], ["O", 0.6866, 0.7948, 0.9567], ["Dy", 0.8547, 0.9641, 0.9304], ["O", 0.8724, 0.4397, 0.8579], ["O", 0.0895, 0.6857, 0.843], ["O", 0.9047, 0.4945, 0.7607], ["O", 0.7016, 0.2479, 0.9074], ["O", 0.6211, 0.5972, 0.8858], ["Ta", 0.7152, 0.2833, 0.8458], ["O", 0.3448, 0.6463, 0.6607], ["Dy", 0.199, 0.9014, 0.8205], ["O", 0.1412, 0.8309, 0.96], ["O", 0.2826, 0.5844, 0.8562], ["Dy", 0.6542, 0.5905, 0.9351], ["Dy", 0.0122, 0.8508, 0.689], ["O", 0.8572, 0.2295, 0.9576], ["Ta", 0.0585, 0.6794, 0.744], ["O", 0.0285, 0.5055, 0.6621], ["Dy", 0.8751, 0.0384, 0.7558], ["Ta", 0.4711, 0.605, 0.8677], ["Ta", 0.7281, 0.7112, 0.8063], ["Dy", 0.2709, 0.2601, 0.9386], ["O", 0.0833, 0.724, 0.898], ["O", 0.0618, 0.1762, 0.8326], ["O", 0.1736, 0.6265, 0.7235], ["Ta", 0.9652, 0.1312, 0.6844], ["O", 0.6784, 0.3353, 0.9585], ["O", 0.8228, 0.2, 0.7638], ["O", 0.6482, 0.9061, 0.7613], ["O", 0.0018, 0.5365, 0.9582], ["O", 0.1153, 0.4605, 0.7995], ["Dy", 0.6578, 0.124, 0.6881], ["Ta", 0.2307, 0.7119, 0.8711], ["O", 0.0453, 0.063, 0.9571], ["O", 0.9157, 0.6677, 0.7192], ["Ta", 0.7433, 0.3043, 0.7572], ["O", 0.8527, 0.8838, 0.7919], ["O", 0.5042, 0.5083, 0.6585], ["Ta", 0.9932, 0.7066, 0.9366], ["O", 0.3392, 0.4239, 0.7152], ["O", 0.6525, 0.6007, 0.7738], ["O", 0.5456, 0.1744, 0.7636], ["O", 0.4485, 0.0354, 0.9038], ["Dy", 0.8916, 0.6637, 0.8717], ["O", 0.4582, 0.7502, 0.7085], ["Ta", 0.5281, 0.6671, 0.6796], ["O", 0.3741, 0.1607, 0.9606], ["O", 0.4334, 0.6285, 0.7613], ["O", 0.6728, 0.0969, 0.8539], ["Dy", 0.1649, 0.4749, 0.6896]]}, "structure_after_r2scan": {"lattice_angstrom": [[9.567, 5.524, 0.0], [-9.567, 5.524, 0.0], [0.0, 0.0, 45.274]], "sites_fractional": [["Ga", 0.999, 0.4989, 0.6228], ["Ga", 0.1617, 0.8317, 0.6202], ["Ga", 0.9933, 0.9946, 0.6186], ["Ga", 0.1569, 0.3259, 0.6204], ["Ga", 0.3297, 0.6607, 0.6193], ["Ga", 0.3318, 0.164, 0.6125], ["Ga", 0.4975, 0.4978, 0.6185], ["Ga", 0.6656, 0.8313, 0.6176], ["Ga", 0.4963, 0.9943, 0.6196], ["Ga", 0.6651, 0.3284, 0.6219], ["Ga", 0.83, 0.6631, 0.622], ["Ga", 0.8314, 0.1668, 0.6179], ["N", 0.1661, 0.6671, 0.6063], ["N", 0.3305, 0.9967, 0.605], ["N", 0.1629, 0.1622, 0.6056], ["N", 0.3264, 0.4917, 0.6058], ["N", 0.4962, 0.8279, 0.605], ["N", 0.4994, 0.3317, 0.6056], ["N", 0.6654, 0.6637, 0.605], ["N", 0.8305, 0.9986, 0.6045], ["N", 0.6618, 0.1624, 0.6054], ["N", 0.8311, 0.4968, 0.607], ["N", 0.9955, 0.8299, 0.6056], ["N", 0.9974, 0.3333, 0.605], ["Ga", 0.166, 0.6661, 0.5631], ["Ga", 0.3329, 0.9976, 0.5616], ["Ga", 0.1647, 0.1666, 0.5617], ["Ga", 0.3321, 0.4989, 0.5626], ["Ga", 0.4993, 0.8325, 0.5622], ["Ga", 0.5024, 0.3349, 0.5619], ["Ga", 0.6678, 0.6666, 0.5624], ["Ga", 0.8327, 0.0, 0.5618], ["Ga", 0.6661, 0.1666, 0.5626], ["Ga", 0.8338, 0.4999, 0.5638], ["Ga", 0.9989, 0.832, 0.5627], ["Ga", 0.9998, 0.3345, 0.5625], ["N", 0.0, 0.5, 0.5482], ["N", 0.1667, 0.8333, 0.5482], ["N", 0.0, 0.0, 0.5482], ["N", 0.1667, 0.3333, 0.5482], ["N", 0.3333, 0.6667, 0.5482], ["N", 0.3333, 0.1667, 0.5482], ["N", 0.5, 0.5, 0.5482], ["N", 0.6667, 0.8333, 0.5482], ["N", 0.5, 0.0, 0.5482], ["N", 0.6667, 0.3333, 0.5482], ["N", 0.8333, 0.6667, 0.5482], ["N", 0.8333, 0.1667, 0.5482], ["Ga", 0.0, 0.5, 0.505], ["Ga", 0.1667, 0.8333, 0.505], ["Ga", 0.0, 0.0, 0.505], ["Ga", 0.1667, 0.3333, 0.505], ["Ga", 0.3333, 0.6667, 0.505], ["Ga", 0.3333, 0.1667, 0.505], ["Ga", 0.5, 0.5, 0.505], ["Ga", 0.6667, 0.8333, 0.505], ["Ga", 0.5, 0.0, 0.505], ["Ga", 0.6667, 0.3333, 0.505], ["Ga", 0.8333, 0.6667, 0.505], ["Ga", 0.8333, 0.1667, 0.505], ["N", 0.1667, 0.6667, 0.4909], ["N", 0.3333, 1.0, 0.4909], ["N", 0.1667, 0.1667, 0.4909], ["N", 0.3333, 0.5, 0.4909], ["N", 0.5, 0.8333, 0.4909], ["N", 0.5, 0.3333, 0.4909], ["N", 0.6667, 0.6667, 0.4909], ["N", 0.8333, 1.0, 0.4909], ["N", 0.6667, 0.1667, 0.4909], ["N", 0.8333, 0.5, 0.4909], ["N", 0.0, 0.8333, 0.4909], ["N", 1.0, 0.3333, 0.4909], ["Ga", 0.1667, 0.6667, 0.4476], ["Ga", 0.3333, 1.0, 0.4476], ["Ga", 0.1667, 0.1667, 0.4476], ["Ga", 0.3333, 0.5, 0.4476], ["Ga", 0.5, 0.8333, 0.4476], ["Ga", 0.5, 0.3333, 0.4476], ["Ga", 0.6667, 0.6667, 0.4476], ["Ga", 0.8333, 1.0, 0.4476], ["Ga", 0.6667, 0.1667, 0.4476], ["Ga", 0.8333, 0.5, 0.4476], ["Ga", 0.0, 0.8333, 0.4476], ["Ga", 1.0, 0.3333, 0.4476], ["N", 0.0, 0.5, 0.4335], ["N", 0.1667, 0.8333, 0.4335], ["N", 0.0, 0.0, 0.4335], ["N", 0.1667, 0.3333, 0.4335], ["N", 0.3333, 0.6667, 0.4335], ["N", 0.3333, 0.1667, 0.4335], ["N", 0.5, 0.5, 0.4335], ["N", 0.6667, 0.8333, 0.4335], ["N", 0.5, 0.0, 0.4335], ["N", 0.6667, 0.3333, 0.4335], ["N", 0.8333, 0.6667, 0.4335], ["N", 0.8333, 0.1667, 0.4335], ["Ga", 0.0, 0.5, 0.3903], ["Ga", 0.1667, 0.8333, 0.3903], ["Ga", 0.0, 0.0, 0.3903], ["Ga", 0.1667, 0.3333, 0.3903], ["Ga", 0.3333, 0.6667, 0.3903], ["Ga", 0.3333, 0.1667, 0.3903], ["Ga", 0.5, 0.5, 0.3903], ["Ga", 0.6667, 0.8333, 0.3903], ["Ga", 0.5, 0.0, 0.3903], ["Ga", 0.6667, 0.3333, 0.3903], ["Ga", 0.8333, 0.6667, 0.3903], ["Ga", 0.8333, 0.1667, 0.3903], ["N", 0.1667, 0.6667, 0.3761], ["N", 0.3333, 1.0, 0.3761], ["N", 0.1667, 0.1667, 0.3761], ["N", 0.3333, 0.5, 0.3761], ["N", 0.5, 0.8333, 0.3761], ["N", 0.5, 0.3333, 0.3761], ["N", 0.6667, 0.6667, 0.3761], ["N", 0.8333, 1.0, 0.3761], ["N", 0.6667, 0.1667, 0.3761], ["N", 0.8333, 0.5, 0.3761], ["N", 0.0, 0.8333, 0.3761], ["N", 1.0, 0.3333, 0.3761], ["H", 0.3333, 1.0, 0.3536], ["H", 0.1667, 0.1667, 0.3536], ["H", 0.3333, 0.5, 0.3536], ["H", 0.5, 0.8333, 0.3536], ["H", 0.6667, 0.6667, 0.3536], ["H", 0.6667, 0.1667, 0.3536], ["H", 0.8333, 0.5, 0.3536], ["H", 0.0, 0.8333, 0.3536], ["H", 1.0, 0.3333, 0.3536], ["Ga", 0.0037, 0.5081, 0.9996], ["Ga", 0.1671, 0.8368, 0.0005], ["Ga", 0.0114, 0.0133, 0.9974], ["Ga", 0.1695, 0.3435, 0.0004], ["Ga", 0.3363, 0.6694, 0.0017], ["Ga", 0.3416, 0.1669, 0.0019], ["Ga", 0.4951, 0.4944, 0.0003], ["Ga", 0.6689, 0.8271, 0.9967], ["Ga", 0.5053, 0.003, 0.0014], ["Ga", 0.6706, 0.3369, 0.0003], ["Ga", 0.8354, 0.6705, 0.0039], ["Ga", 0.837, 0.177, 0.9986], ["N", 0.1688, 0.6715, 0.0145], ["N", 0.3353, 0.9982, 0.0148], ["N", 0.1764, 0.1768, 0.0135], ["N", 0.3356, 0.5033, 0.0156], ["N", 0.5073, 0.8362, 0.0131], ["N", 0.505, 0.3335, 0.0152], ["N", 0.6635, 0.6631, 0.0148], ["N", 0.8361, 0.0049, 0.0108], ["N", 0.6711, 0.1713, 0.0147], ["N", 0.8364, 0.5011, 0.015], ["N", 0.003, 0.8433, 0.0145], ["N", 0.003, 0.3407, 0.0141], ["Ga", 0.1665, 0.667, 0.0574], ["Ga", 0.3334, 0.9994, 0.0577], ["Ga", 0.1677, 0.1681, 0.0569], ["Ga", 0.3336, 0.5, 0.0578], ["Ga", 0.5019, 0.8337, 0.0567], ["Ga", 0.5012, 0.3338, 0.0577], ["Ga", 0.6652, 0.6662, 0.0574], ["Ga", 0.8335, 0.0005, 0.0555], ["Ga", 0.6679, 0.1678, 0.0574], ["Ga", 0.8336, 0.4991, 0.0577], ["Ga", 0.001, 0.8358, 0.0573], ["Ga", 0.0002, 0.3344, 0.0571], ["N", 0.0, 0.5, 0.0715], ["N", 0.1667, 0.8333, 0.0715], ["N", 0.0, 0.0, 0.0715], ["N", 0.1667, 0.3333, 0.0715], ["N", 0.3333, 0.6667, 0.0715], ["N", 0.3333, 0.1667, 0.0715], ["N", 0.5, 0.5, 0.0715], ["N", 0.6667, 0.8333, 0.0715], ["N", 0.5, 0.0, 0.0715], ["N", 0.6667, 0.3333, 0.0715], ["N", 0.8333, 0.6667, 0.0715], ["N", 0.8333, 0.1667, 0.0715], ["Ga", 0.0, 0.5, 0.1147], ["Ga", 0.1667, 0.8333, 0.1147], ["Ga", 0.0, 0.0, 0.1147], ["Ga", 0.1667, 0.3333, 0.1147], ["Ga", 0.3333, 0.6667, 0.1147], ["Ga", 0.3333, 0.1667, 0.1147], ["Ga", 0.5, 0.5, 0.1147], ["Ga", 0.6667, 0.8333, 0.1147], ["Ga", 0.5, 0.0, 0.1147], ["Ga", 0.6667, 0.3333, 0.1147], ["Ga", 0.8333, 0.6667, 0.1147], ["Ga", 0.8333, 0.1667, 0.1147], ["N", 0.1667, 0.6667, 0.1289], ["N", 0.3333, 1.0, 0.1289], ["N", 0.1667, 0.1667, 0.1289], ["N", 0.3333, 0.5, 0.1289], ["N", 0.5, 0.8333, 0.1289], ["N", 0.5, 0.3333, 0.1289], ["N", 0.6667, 0.6667, 0.1289], ["N", 0.8333, 1.0, 0.1289], ["N", 0.6667, 0.1667, 0.1289], ["N", 0.8333, 0.5, 0.1289], ["N", 0.0, 0.8333, 0.1289], ["N", 1.0, 0.3333, 0.1289], ["Ga", 0.1667, 0.6667, 0.1721], ["Ga", 0.3333, 1.0, 0.1721], ["Ga", 0.1667, 0.1667, 0.1721], ["Ga", 0.3333, 0.5, 0.1721], ["Ga", 0.5, 0.8333, 0.1721], ["Ga", 0.5, 0.3333, 0.1721], ["Ga", 0.6667, 0.6667, 0.1721], ["Ga", 0.8333, 1.0, 0.1721], ["Ga", 0.6667, 0.1667, 0.1721], ["Ga", 0.8333, 0.5, 0.1721], ["Ga", 0.0, 0.8333, 0.1721], ["Ga", 1.0, 0.3333, 0.1721], ["N", 0.0, 0.5, 0.1862], ["N", 0.1667, 0.8333, 0.1862], ["N", 0.0, 0.0, 0.1862], ["N", 0.1667, 0.3333, 0.1862], ["N", 0.3333, 0.6667, 0.1862], ["N", 0.3333, 0.1667, 0.1862], ["N", 0.5, 0.5, 0.1862], ["N", 0.6667, 0.8333, 0.1862], ["N", 0.5, 0.0, 0.1862], ["N", 0.6667, 0.3333, 0.1862], ["N", 0.8333, 0.6667, 0.1862], ["N", 0.8333, 0.1667, 0.1862], ["Ga", 0.0, 0.5, 0.2295], ["Ga", 0.1667, 0.8333, 0.2295], ["Ga", 0.0, 0.0, 0.2295], ["Ga", 0.1667, 0.3333, 0.2295], ["Ga", 0.3333, 0.6667, 0.2295], ["Ga", 0.3333, 0.1667, 0.2295], ["Ga", 0.5, 0.5, 0.2295], ["Ga", 0.6667, 0.8333, 0.2295], ["Ga", 0.5, 0.0, 0.2295], ["Ga", 0.6667, 0.3333, 0.2295], ["Ga", 0.8333, 0.6667, 0.2295], ["Ga", 0.8333, 0.1667, 0.2295], ["N", 0.1667, 0.6667, 0.2436], ["N", 0.3333, 1.0, 0.2436], ["N", 0.1667, 0.1667, 0.2436], ["N", 0.3333, 0.5, 0.2436], ["N", 0.5, 0.8333, 0.2436], ["N", 0.5, 0.3333, 0.2436], ["N", 0.6667, 0.6667, 0.2436], ["N", 0.8333, 1.0, 0.2436], ["N", 0.6667, 0.1667, 0.2436], ["N", 0.8333, 0.5, 0.2436], ["N", 0.0, 0.8333, 0.2436], ["N", 1.0, 0.3333, 0.2436], ["H", 0.3333, 1.0, 0.2661], ["H", 0.1667, 0.1667, 0.2661], ["H", 0.3333, 0.5, 0.2661], ["H", 0.5, 0.8333, 0.2661], ["H", 0.6667, 0.6667, 0.2661], ["H", 0.6667, 0.1667, 0.2661], ["H", 0.8333, 0.5, 0.2661], ["H", 0.0, 0.8333, 0.2661], ["H", 1.0, 0.3333, 0.2661], ["O", 0.888, 0.7819, 0.9153], ["O", 0.1879, 0.1848, 0.8917], ["Ta", 0.0456, 0.0665, 0.8619], ["O", 0.0661, 0.7344, 0.7829], ["O", 0.267, 0.6949, 0.9102], ["O", 0.5765, 0.6966, 0.8329], ["Ta", 0.347, 0.0313, 0.7509], ["O", 0.5192, 0.8015, 0.8817], ["Ta", 0.8577, 0.3625, 0.9307], ["O", 0.7922, 0.0473, 0.708], ["O", 0.8339, 0.6703, 0.6621], ["O", 0.7358, 0.3222, 0.8049], ["O", 0.8066, 0.6325, 0.8243], ["Ta", 0.1985, 0.2362, 0.7349], ["O", 0.324, 0.6503, 0.9621], ["O", 0.4611, 0.977, 0.7209], ["O", 0.6545, 0.8188, 0.6587], ["O", 0.2427, 0.0351, 0.7816], ["O", 0.5427, 0.2845, 0.8527], ["O", 0.3747, 0.4149, 0.85], ["O", 0.17, 0.3697, 0.9595], ["O", 0.0062, 0.8865, 0.8491], ["O", 0.3445, 0.4962, 0.9085], ["Ta", 0.4606, 0.8078, 0.7504], ["Dy", 0.9592, 0.5253, 0.8086], ["O", 0.1185, 0.2877, 0.6602], ["O", 0.1715, 0.8642, 0.7249], ["O", 0.2587, 0.113, 0.8447], ["O", 0.893, 0.0173, 0.8846], ["O", 0.5991, 0.4154, 0.7381], ["Ta", 0.2224, 0.5319, 0.9316], ["O", 0.8373, 0.6536, 0.9642], ["O", 0.3052, 0.149, 0.7252], ["Dy", 0.1971, 0.3483, 0.8061], ["O", 0.6083, 0.6272, 0.7115], ["O", 0.4687, 0.4538, 0.9609], ["O", 0.3338, 0.8903, 0.8528], ["O", 0.83, 0.1585, 0.6584], ["O", 0.0551, 0.2771, 0.7146], ["Dy", 0.7132, 0.4883, 0.6935], ["O", 0.4783, 0.9777, 0.6594], ["O", 0.4463, 0.2766, 0.9087], ["O", 0.0314, 0.0456, 0.7159], ["O", 0.5214, 0.0413, 0.9618], ["Ta", 0.3719, 0.2627, 0.869], ["O", 0.6496, 0.3103, 0.6617], ["Ta", 0.5881, 0.994, 0.8902], ["Ta", 0.4921, 0.5002, 0.7462], ["Ta", 0.5171, 0.1695, 0.9368], ["O", 0.0847, 0.194, 0.7685], ["O", 0.6919, 0.0025, 0.9206], ["O", 0.3498, 0.8654, 0.7715], ["O", 0.1639, 0.8549, 0.6603], ["O", 0.7431, 0.3147, 0.7154], ["O", 0.975, 0.9957, 0.6594], ["Dy", 0.3112, 0.8287, 0.6887], ["O", 0.8312, 0.5209, 0.9161], ["O", 0.0288, 0.4109, 0.9122], ["O", 0.3438, 0.3491, 0.7677], ["O", 0.6863, 0.7889, 0.9576], ["Dy", 0.8571, 0.9553, 0.9313], ["O", 0.8536, 0.4381, 0.8573], ["O", 0.0768, 0.6824, 0.8429], ["O", 0.8946, 0.4913, 0.7602], ["O", 0.6938, 0.2359, 0.9078], ["O", 0.6169, 0.6002, 0.8865], ["Ta", 0.7027, 0.278, 0.8446], ["O", 0.3417, 0.6458, 0.6608], ["Dy", 0.1806, 0.8996, 0.82], ["O", 0.1359, 0.8276, 0.9603], ["O", 0.2877, 0.5998, 0.856], ["Dy", 0.6511, 0.5869, 0.9353], ["Dy", 0.0051, 0.8487, 0.6892], ["O", 0.8528, 0.2359, 0.9593], ["Ta", 0.0451, 0.6725, 0.7436], ["O", 0.0282, 0.507, 0.6619], ["Dy", 0.8628, 0.0415, 0.7556], ["Ta", 0.4707, 0.6175, 0.8684], ["Ta", 0.724, 0.7226, 0.8066], ["Dy", 0.2633, 0.2599, 0.9381], ["O", 0.0759, 0.7292, 0.8972], ["O", 0.0428, 0.1799, 0.8333], ["O", 0.1653, 0.6248, 0.7232], ["Ta", 0.9576, 0.1301, 0.6845], ["O", 0.669, 0.3344, 0.9581], ["O", 0.7995, 0.1959, 0.7619], ["O", 0.636, 0.9016, 0.7636], ["O", 0.0031, 0.5359, 0.9577], ["O", 0.1006, 0.4599, 0.8006], ["Dy", 0.6503, 0.1252, 0.6882], ["Ta", 0.224, 0.7205, 0.8703], ["O", 0.0458, 0.0637, 0.9578], ["O", 0.9045, 0.6636, 0.7186], ["Ta", 0.7229, 0.3045, 0.7568], ["O", 0.8518, 0.8924, 0.7916], ["O", 0.5041, 0.51, 0.6591], ["Ta", 0.9907, 0.7027, 0.9364], ["O", 0.3286, 0.4206, 0.7158], ["O", 0.6344, 0.6073, 0.7755], ["O", 0.5266, 0.1703, 0.7635], ["O", 0.4483, 0.0253, 0.9055], ["Dy", 0.8809, 0.6623, 0.8716], ["O", 0.4544, 0.7513, 0.7086], ["Ta", 0.5241, 0.6699, 0.6797], ["O", 0.3643, 0.1598, 0.9607], ["O", 0.4169, 0.6271, 0.761], ["O", 0.6825, 0.1029, 0.8552], ["Dy", 0.1611, 0.4743, 0.6899]]}, "definitions": "The barrier for holes is the channel's valence edge less the insulator's, and that for electrons is the insulator's conduction edge less the channel's. By our own rule, the glass's valence edge passes over one filled level for every 20 anions, which in oxides usually puts it 0.2 to 0.7 eV under the highest, and with nitrogen can put it further. Its conduction edge passes over up to as many empty levels that are spread over fewer than ten atoms.", "run_times": ["r²SCAN and HSE06 on the channel's crystal in our DFT code (4 atoms): 11 s on 16 vCPUs (Intel Xeon).", "melt, quench and vibrations of the glass with PET-MAD, 6 runs (93 atoms): 1,343 to 2,155 s each on 4 vCPUs (AMD EPYC).", "r²SCAN relaxation of the glass in our DFT code, 6 runs (93 atoms): 147 to 464 s each on 16 vCPUs (AMD EPYC, Intel Xeon).", "levels of the glass in our DFT code, once with HSE06 and twice with dielectric-dependent PBE0, 6 runs (93 atoms): 203 to 456 s each on 16 vCPUs (AMD EPYC, Intel Xeon).", "melt and quench of the insulator on the channel with PET-MAD, 10 runs (276 atoms): 1,276 to 2,530 s each on 16 vCPUs (AMD EPYC).", "r²SCAN relaxation of the stack in our DFT code, 10 runs (366 atoms): 331 to 1,063 s each on 16 vCPUs (AMD EPYC, Intel Xeon)."]}